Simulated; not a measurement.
{"material": "amorphous SiO₂/largely crystalline HfO₂ with an oxide layer of 75% Sr and 25% La", "family": "dipole layers between amorphous silica and largely crystalline hafnia", "design": {"dopant": "La", "codopant": "Sr", "share": 75}, "added_cations_1e14_per_cm2": {"La": 1.81, "Sr": 5.44}, "method": "Learned potentials made this structure. NEP89 quenched the two films, and PET-MAD relaxed them, and then, with every mass set to 25 u, melted the middle of the stack at 5000 K, held it at 3200 K for 4.5 ps, cooled it to 1400 K in 9 ps and then to 100 K, and relaxed it. r²SCAN at 500 eV (PAW, Γ point, dipole correction) then relaxed it for up to 12 steps, towards 0.12 eV/Å. Atoms tagged 0 stayed where the potentials put them, and those tagged 2 moved as one body. The undoped stacks' and crystalline oxides' values were calculated beforehand in the DFT code, with the same PAW files. A threshold shift is the vacuum step of a blank, which is the same stack with a layer of HfO₂, less this stack's.", "check_against_measurements": "This method missed its check: for six elements, differences between mean shifts were 0.32 V off, where 0.25 was allowed and predicting no change gives 0.44. That supports a large change's direction, and not its size. The other quantities are unchecked. Measured with Sr alone, in other stacks: the most negative of five caps of unknown dose (Kirsch et al., Applied Physics Letters, 2008), whose shifts were 0.25 to 0.6 V in size (Sivasubramani et al., VLSI Symposium 2007).", "limits": "There is no silicon channel, gate metal or fixed charge, and the layer was put at the interface by hand. The potentials have no explicit long-range electrostatics. PET-MAD's energies favour large dipoles more than r²SCAN's do, so it probably exaggerates differences between layers. The slab's free faces can set its gap. The melt's height is fixed by an assumed volume for each oxide, which the added thickness mostly repeats.", "note": "This is one small glass. Its step scatters from glass to glass by 0.6 to 1.2 V, depending on the layer, so only the mean of many is a prediction. A state's shares are as the DFT code divides it among the atoms, and another division would give other shares.", "zero_of_the_shifts": "The blank only adds HfO₂ to HfO₂, which should shift nothing, yet its vacuum step lies 0.26 ± 0.05 V from that of the stack with no layer, for an unknown cause. So the zero of these shifts is unsure by about that much, and those from the blank were mostly more negative than the measured ones.", "threshold_shift_of_all_cells_V": {"mean": -1.017, "standard_error": 0.077, "cells": 128, "mean_from_the_stack_with_no_layer": -0.752}, "r2SCAN": {"vacuum_step_hafnia_less_silica_eV": -0.513, "slab_gap_eV": 4.173, "highest_filled_state_shares": {"Si": 0.01, "O": 0.94, "Hf": 0.02, "La": 0.02, "Sr": 0.01}, "lowest_empty_state_shares": {"Si": 0.14, "O": 0.68, "Hf": 0.02, "La": 0.03, "Sr": 0.12}, "threshold_shift_V": -1.629, "largest_force_left_eV_per_angstrom": 0.091, "dopants": {"La": {"effective_coordination_number": 5.23, "oxygen_bond_angstrom": 2.448, "share_of_its_oxygens_on_Si": 0.5, "share_of_its_oxygens_on_Hf": 0.6}, "Sr": {"effective_coordination_number": 5.47, "oxygen_bond_angstrom": 2.553, "share_of_its_oxygens_on_Si": 0.74, "share_of_its_oxygens_on_Hf": 0.3}}, "Si_O_Si_bridges": 42, "oxygens_on_one_Si": 13, "O_O_bonds": 0}, "structure_from_the_learned_potentials": {"cell_angstrom": [10.5, 10.5, 29.0], "elements": "Si Si O O O Si O Si Si O O Si O O Si O O O O O O Si O O Si Si Si Si O O O Si O O O O Si O Si O O O O O Si O O O Si O O Si O Si O O Si O O O Si O Si O O O O O Si O Si O Hf O Hf O O O O O O O O O Hf Hf Hf Hf O O O O O O O Hf Hf Hf O O O O O Hf Hf O O O O Hf O Hf O O O Hf O Hf Hf O Hf O O Hf O O O O Hf Hf Hf O Hf O O O O O Hf O Hf O O O O La La Sr O O Sr O O Sr O Sr O Sr O Sr O", "tags": "11010011101110000100101101000010011000100000001101111100010111110011101111111111112121212122211211222122222122221212212212121221212111212111122211111111111111111", "positions_angstrom": [[7.951, 6.271, 12.601], [5.836, 7.612, 9.389], [6.332, 1.3, 5.082], [4.056, 3.829, 11.548], [5.314, 8.679, 8.289], [4.929, 1.329, 5.936], [5.008, 1.322, 11.954], [7.915, 3.899, 10.483], [10.121, 10.243, 11.247], [9.841, 3.925, 6.809], [6.582, 3.085, 10.92], [2.414, 7.956, 15.187], [1.43, 3.199, 11.315], [1.359, 10.039, 5.328], [8.41, 9.022, 7.276], [3.289, 8.158, 5.509], [5.456, 6.79, 6.305], [7.769, 5.318, 11.258], [3.045, 9.826, 7.521], [9.927, 9.384, 6.847], [4.559, 6.697, 9.928], [8.284, 3.799, 7.271], [0.296, 10.1, 12.723], [9.318, 3.197, 10.962], [10.483, 0.13, 5.974], [1.872, 10.262, 13.214], [7.74, 1.018, 5.856], [6.879, 6.454, 7.0], [4.402, 2.863, 6.016], [0.426, 1.409, 6.844], [0.186, 1.019, 10.496], [3.821, 6.833, 6.288], [3.861, 0.31, 5.245], [9.139, 5.759, 13.567], [5.763, 3.254, 13.539], [8.003, 7.577, 6.671], [0.567, 2.962, 7.235], [3.082, 6.84, 7.766], [0.229, 2.626, 10.384], [7.867, 2.301, 6.843], [8.279, 9.181, 8.868], [9.19, 0.723, 5.102], [6.716, 6.516, 8.619], [3.444, 5.372, 5.661], [4.472, 10.071, 8.295], [1.948, 3.514, 6.661], [1.074, 7.012, 15.172], [4.226, 10.484, 9.822], [2.856, 9.693, 5.891], [3.79, 7.101, 15.013], [7.652, 8.61, 15.353], [3.507, 5.818, 8.962], [8.578, 7.666, 11.895], [6.918, 9.881, 16.144], [8.104, 3.951, 8.862], [0.556, 2.949, 8.853], [3.469, 4.04, 6.611], [10.189, 8.8, 10.484], [7.447, 10.14, 6.638], [2.076, 0.816, 14.407], [5.377, 2.918, 12.033], [6.721, 8.277, 10.549], [2.517, 4.4, 11.43], [2.377, 9.131, 16.282], [3.98, 4.497, 8.116], [5.157, 0.792, 7.469], [2.422, 5.322, 10.048], [4.769, 9.225, 12.17], [4.196, 0.014, 11.44], [7.414, 4.981, 6.575], [8.393, 8.71, 10.481], [8.46, 10.207, 11.331], [7.791, 6.696, 19.758], [0.705, 8.082, 18.19], [7.81, 1.152, 19.697], [6.069, 0.014, 19.973], [2.32, 0.144, 20.012], [7.336, 4.852, 19.184], [7.265, 7.462, 17.979], [2.532, 3.807, 16.412], [5.869, 7.63, 20.195], [9.262, 4.886, 16.653], [2.405, 9.566, 23.91], [2.41, 7.99, 20.255], [2.402, 2.882, 22.384], [0.655, 0.691, 15.917], [5.902, 8.13, 22.39], [0.598, 6.952, 19.8], [4.153, 6.727, 21.904], [5.872, 2.576, 20.209], [9.404, 9.562, 23.914], [7.652, 9.249, 22.097], [2.402, 1.506, 23.856], [2.274, 8.724, 13.651], [4.178, 10.317, 18.326], [4.155, 0.216, 23.481], [2.395, 9.323, 18.374], [9.244, 3.944, 18.388], [2.403, 6.756, 23.859], [0.653, 9.249, 22.094], [0.656, 6.728, 21.903], [7.367, 10.22, 17.694], [0.653, 3.999, 22.091], [5.903, 2.882, 22.384], [7.654, 0.215, 23.482], [2.4, 4.314, 23.911], [7.651, 6.729, 21.903], [4.464, 4.946, 18.849], [4.152, 1.478, 21.9], [7.653, 5.466, 23.483], [0.655, 1.477, 21.898], [9.403, 2.881, 22.384], [2.082, 5.584, 19.32], [5.904, 4.31, 23.913], [9.524, 0.234, 19.625], [4.152, 5.466, 23.485], [7.654, 1.477, 21.9], [5.786, 9.065, 18.541], [0.654, 5.465, 23.482], [9.403, 6.752, 23.857], [0.653, 1.387, 19.704], [4.153, 4.0, 22.096], [4.064, 7.774, 18.231], [9.403, 8.131, 22.388], [0.617, 3.104, 18.429], [4.156, 9.252, 22.093], [9.403, 1.501, 23.853], [4.226, 2.438, 18.108], [2.404, 8.132, 22.387], [4.178, 1.21, 19.805], [0.654, 0.216, 23.48], [5.524, 9.053, 16.446], [3.917, 6.593, 19.788], [2.632, 0.189, 11.864], [5.902, 9.56, 23.918], [10.081, 9.675, 15.57], [9.404, 4.312, 23.911], [1.219, 0.525, 17.831], [5.952, 3.648, 18.375], [9.314, 2.699, 20.256], [2.595, 3.818, 18.366], [5.904, 1.5, 23.851], [7.654, 4.0, 22.094], [5.9, 6.751, 23.859], [6.739, 0.656, 15.173], [5.894, 6.713, 15.941], [9.599, 7.705, 16.466], [6.941, 9.567, 13.156], [7.732, 2.487, 18.066], [2.163, 5.398, 12.632], [4.272, 6.893, 12.569], [9.329, 7.933, 20.314], [2.547, 2.675, 20.185], [7.811, 2.989, 15.235], [10.107, 2.248, 15.491], [0.419, 7.218, 12.64], [9.663, 5.658, 19.338], [4.312, 2.434, 15.469], [6.568, 6.644, 13.382], [0.647, 4.468, 15.059], [5.963, 4.218, 16.441]]}, "structure_after_r2SCAN": {"cell_angstrom": [10.5, 10.5, 29.0], "elements": "Si Si O O O Si O Si Si O O Si O O Si O O O O O O Si O O Si Si Si Si O O O Si O O O O Si O Si O O O O O Si O O O Si O O Si O Si O O Si O O O Si O Si O O O O O Si O Si O Hf O Hf O O O O O O O O O Hf Hf Hf Hf O O O O O O O Hf Hf Hf O O O O O Hf Hf O O O O Hf O Hf O O O Hf O Hf Hf O Hf O O Hf O O O O Hf Hf Hf O Hf O O O O O Hf O Hf O O O O La La Sr O O Sr O O Sr O Sr O Sr O Sr O", "tags": "11010011101110000100101101000010011000100000001101111100010111110011101111111111112121212122211211222122222122221212212212121221212111212111122211111111111111111", "positions_angstrom": [[7.939, 6.246, 12.541], [5.829, 7.608, 9.39], [6.332, 1.3, 5.082], [4.032, 3.773, 11.424], [5.314, 8.679, 8.289], [4.929, 1.329, 5.936], [4.99, 1.295, 11.966], [7.885, 3.865, 10.47], [10.095, 10.246, 11.214], [9.841, 3.925, 6.809], [6.564, 3.008, 10.852], [2.364, 7.991, 15.076], [1.407, 3.182, 11.301], [1.359, 10.039, 5.328], [8.41, 9.022, 7.276], [3.289, 8.158, 5.509], [5.456, 6.79, 6.305], [7.676, 5.278, 11.226], [3.045, 9.826, 7.521], [9.927, 9.384, 6.847], [4.555, 6.68, 9.916], [8.284, 3.799, 7.271], [0.269, 10.148, 12.684], [9.301, 3.201, 10.96], [10.483, 0.13, 5.974], [1.851, 10.29, 13.138], [7.74, 1.018, 5.856], [6.879, 6.454, 7.0], [4.402, 2.863, 6.016], [0.426, 1.409, 6.844], [0.132, 1.017, 10.437], [3.821, 6.833, 6.288], [3.861, 0.31, 5.245], [9.161, 5.722, 13.443], [5.728, 3.313, 13.443], [8.003, 7.577, 6.671], [0.567, 2.962, 7.235], [3.082, 6.84, 7.766], [0.205, 2.619, 10.374], [7.867, 2.301, 6.843], [8.279, 9.181, 8.868], [9.19, 0.723, 5.102], [6.716, 6.516, 8.619], [3.444, 5.372, 5.661], [4.472, 10.071, 8.295], [1.948, 3.514, 6.661], [1.031, 7.041, 15.052], [4.225, 10.53, 9.795], [2.856, 9.693, 5.891], [3.736, 7.132, 14.924], [7.611, 8.662, 15.249], [3.496, 5.812, 8.958], [8.582, 7.611, 11.799], [6.882, 9.946, 16.016], [8.104, 3.951, 8.862], [0.556, 2.949, 8.853], [3.469, 4.04, 6.611], [10.191, 8.806, 10.462], [7.447, 10.14, 6.638], [2.067, 0.857, 14.315], [5.351, 2.897, 11.962], [6.7, 8.294, 10.54], [2.506, 4.371, 11.382], [2.339, 9.182, 16.147], [3.98, 4.497, 8.116], [5.157, 0.792, 7.469], [2.384, 5.317, 10.012], [4.7, 9.195, 12.097], [4.159, 0.015, 11.407], [7.414, 4.981, 6.575], [8.386, 8.695, 10.469], [8.44, 10.191, 11.31], [7.718, 6.781, 19.602], [0.642, 8.175, 18.032], [7.73, 1.249, 19.538], [5.988, 0.118, 19.821], [2.237, 0.244, 19.858], [7.278, 4.929, 19.05], [7.182, 7.541, 17.832], [2.479, 3.884, 16.265], [5.792, 7.734, 20.036], [9.15, 4.894, 16.448], [2.321, 9.658, 23.74], [2.338, 8.091, 20.078], [2.319, 2.974, 22.215], [0.583, 0.732, 15.766], [5.818, 8.223, 22.221], [0.526, 7.044, 19.634], [4.069, 6.819, 21.735], [5.795, 2.676, 20.049], [9.321, 9.654, 23.745], [7.569, 9.341, 21.928], [2.318, 1.598, 23.687], [2.245, 8.745, 13.536], [4.1, 10.405, 18.178], [4.071, 0.308, 23.312], [2.32, 9.414, 18.226], [9.162, 4.03, 18.221], [2.32, 6.848, 23.69], [0.57, 9.341, 21.925], [0.572, 6.82, 21.734], [7.314, 10.306, 17.563], [0.569, 4.091, 21.922], [5.819, 2.975, 22.215], [7.57, 0.307, 23.313], [2.317, 4.406, 23.742], [7.568, 6.821, 21.734], [4.402, 5.051, 18.67], [4.068, 1.57, 21.731], [7.57, 5.558, 23.314], [0.572, 1.569, 21.729], [9.32, 2.974, 22.215], [2.015, 5.682, 19.159], [5.821, 4.402, 23.744], [9.448, 0.341, 19.476], [4.069, 5.558, 23.316], [7.571, 1.57, 21.73], [5.709, 9.169, 18.398], [0.57, 5.557, 23.313], [9.32, 6.845, 23.688], [0.576, 1.491, 19.537], [4.07, 4.092, 21.927], [4.013, 7.854, 18.064], [9.32, 8.224, 22.219], [0.544, 3.215, 18.262], [4.073, 9.344, 21.924], [9.32, 1.594, 23.684], [4.16, 2.526, 17.952], [2.321, 8.224, 22.218], [4.098, 1.301, 19.648], [0.57, 0.308, 23.311], [5.466, 9.161, 16.304], [3.842, 6.69, 19.619], [2.593, 0.221, 11.778], [5.819, 9.652, 23.749], [10.054, 9.686, 15.466], [9.32, 4.404, 23.742], [1.151, 0.623, 17.675], [5.882, 3.736, 18.234], [9.232, 2.807, 20.078], [2.532, 3.919, 18.214], [5.821, 1.592, 23.682], [7.57, 4.092, 21.925], [5.817, 6.843, 23.69], [6.717, 0.706, 15.024], [5.82, 6.752, 15.898], [9.528, 7.702, 16.359], [6.858, 9.594, 13.082], [7.648, 2.572, 17.893], [2.186, 5.367, 12.591], [4.284, 6.855, 12.548], [9.254, 8.01, 20.152], [2.467, 2.776, 20.014], [7.744, 3.041, 15.112], [10.046, 2.271, 15.28], [0.428, 7.203, 12.541], [9.586, 5.829, 19.003], [4.238, 2.472, 15.363], [6.582, 6.645, 13.339], [0.584, 4.481, 14.902], [5.894, 4.302, 16.299]]}, "run_times": ["melt and quench of 2 cells with the learned potential PET-MAD, 64 runs (161 atoms): 2,054 to 5,359 s each on 4 vCPUs (AMD EPYC, Intel Xeon).", "r²SCAN relaxation, 128 runs (161 atoms): 134 to 1,491 s each on 16 vCPUs (AMD EPYC, Intel Xeon).", "HSE06 single point, 4 runs (161 atoms): 350 to 534 s each on 16 vCPUs (AMD EPYC)."]}